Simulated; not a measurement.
{"formula": "SrPtTeO6", "space_group": "P312", "property": "elastic stiffness", "method": {"name": "r²SCAN, from the stresses under strains of about 1% with the atoms relaxed, at 0 K", "program": "dft", "known_error": "In our tests of r²SCAN on semiconductors and insulators without moments, the bulk modulus was typically 6% from the measured one (167 crystals), and the shear modulus 4%, mostly too high (57)."}, "notes": ["The constants are the independent ones, in Voigt's notation, with x along a and y in the plane of a and b.", "The first three moduli are a polycrystal's, as Hill's means of Reuss's and Voigt's bounds, and they give the sound speeds and the Debye temperature. The hydrostatic bulk modulus is a single crystal's, in the limit of zero pressure. The minimum conductivity is Cahill's estimate of what vibrations alone would carry in the same solid fully disordered, at high temperature, and isn't the crystal's.", "An elastically stable crystal can still have unstable vibrations.", "The values leave out spin–orbit coupling.", "The remaining notes are on the crystal's structure and ground state.", "In our tests on compounds of Rh, Ir, Pd, Pt or Au with oxygen or a halogen, the gap in r²SCAN was typically 30 to 50% narrower than HSE06's, which may itself be too wide."], "structure": {"cell": {"a": 5.232, "c": 5.404}, "sites": [["Sr", "1a", 0, 0, 0], ["Pt", "1d", "1/3", "2/3", 0.5], ["Te", "1f", "2/3", "1/3", 0.5], ["O", "6l", 0.3734, 0.01, 0.6998]], "relaxed_in": "r²SCAN", "starting_structure": "a calculated one, made by putting other elements into a structure from the Materials Project or the Crystallography Open Database and relaxing it with the learned potential PET-OMat"}, "values": {"bulk_modulus_GPa": 108, "shear_modulus_GPa": 47.9, "young_modulus_GPa": 125, "poisson_ratio": 0.31, "elastically_stable": true, "elastic_constants_GPa": {"C11": 228, "C12": 118, "C13": 63.2, "C33": 114, "C44": 44.4, "C15": -13.1}, "density_g_per_cm3": 6.56, "hydrostatic_bulk_modulus_GPa": 98.0, "bulk_modulus_bounds_GPa": [98.0, 118], "shear_modulus_bounds_GPa": [45.4, 50.4], "universal_anisotropy_index": 0.76, "bulk_over_shear_modulus": 2.25, "young_moduli_along_x_y_z_GPa": [149, 149, 91.0], "linear_compressibilities_along_x_y_z_per_TPa": [1.61, 1.61, 6.98], "longitudinal_sound_speed_km_per_s": 5.11, "transverse_sound_speed_km_per_s": 2.7, "mean_sound_speed_km_per_s": 3.02, "debye_temperature_K": 371, "minimum_lattice_thermal_conductivity_W_per_m_K": 1.0}, "ground_state": {"method": "r²SCAN", "program": "dft", "energy_above_hull_meV_per_atom": 0, "magnetic_order": "none"}, "run_times": {"this_property": ["r²SCAN relaxation in a fixed cell for the elastic constants, 4 runs (9 atoms, 150 k-points, 5 steps): 9 to 13 s each on 16 vCPUs (AMD EPYC), summing to 45 s.", "r²SCAN relaxation in a fixed cell for the elastic constants (9 atoms, 150 k-points, 1 step): 11 s on 4 vCPUs (AMD EPYC).", "Together these used 13 vCPU-minutes."]}}